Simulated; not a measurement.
{"formula": "LaHg3", "space_group": "P6_3/mmc", "property": "relaxed structure and formation energy", "method": {"name": "r²SCAN", "program": "our DFT code", "known_error": "On alloys and other crystals with few anions or none in our tests, it missed measured formation enthalpies by 0.05 eV per atom and volumes by 1.5% on average. Its competing phases and elements may have used one too. Put on one zero, their energies agreed within 0.13 meV per atom in nine of ten, but about one magnetic run in fifty ended in another state."}, "notes": ["A learned potential took the relaxation's first steps, and DFT finished it. No distortion of lower symmetry was looked for, except any that an order of spins or orbitals brings, so the crystal may be unstable against one.", "The values with spin–orbit coupling rest on a further run, with no atom moved. All the others leave it out. In our tests on six compounds, our DFT code and VASP differed by 0.01 eV per atom on average in the coupling's effect on the formation energy.", "The hull is built from a list of measured and predicted phases of these elements, in the same method. Most of those were relaxed by a learned potential and then loosely by DFT, which in a few left the potential's cell as it was.", "The states at the Fermi level are averaged over about 0.1 eV.", "The formation energy is relative to double hcp La and solid Hg."], "structure": {"cell": {"a": 6.905, "c": 5.028}, "sites": [["La", "2c", "1/3", "2/3", 0.25], ["Hg", "6h", 0.8402, 0.6804, 0.25]], "relaxed_in": "r²SCAN", "before_relaxation": {"source": "a calculated one from the Materials Project", "space_group": "P6_3/mmc", "cell": {"a": 6.915, "c": 5.034}, "sites": [["La", "2c", "1/3", "2/3", 0.25], ["Hg", "6h", 0.8402, 0.6804, 0.25]]}}, "values": {"formation_energy_eV_per_atom": -0.507, "energy_above_hull_meV_per_atom": 0, "cohesive_energy_eV_per_atom": 1.84, "band_gap_eV": 0.0, "states_at_fermi_level_per_eV_per_atom": 0.65, "unenhanced_sommerfeld_coefficient_mJ_per_K2_per_mol_of_atoms": 1.52, "density_g_per_cm3": 11.85, "volume_Å3_per_atom": 25.95, "magnetic_order": "none", "formation_energy_with_spin_orbit_eV_per_atom": -0.558, "band_gap_with_spin_orbit_eV": 0.0, "states_at_fermi_level_with_spin_orbit_per_eV_per_atom": 0.71, "dimensions_of_bonding": 3, "is_polar": false, "nearest_neighbours_Å": {"Hg–Hg": 3.16, "La–Hg": 3.26}, "neighbours": {"La": "12 Hg (6 at 3.26 and 6 at 3.45 Å) [anticuboctahedron]", "Hg": "6 Hg (4 at 3.16 and 2 at 3.31 Å) and 4 La (2 at 3.26 and 2 at 3.45 Å)"}, "lowest_mixture_of_other_formulas": [{"formula": "La3Hg8", "space_group": "R-3m", "share_of_atoms": 0.55, "formation_energy_eV_per_atom": -0.522, "structure_is_from": "Alexandria"}, {"formula": "La2Hg7", "space_group": "P-3m1", "share_of_atoms": 0.45, "formation_energy_eV_per_atom": -0.439, "structure_is_from": "Alexandria"}], "energy_above_that_mixture_meV_per_atom": -23}, "measured": ["Measured: density 12.3 g/cm³ (Ni3Sn type, hexagonal, X-ray density, calculated from measured cell)."], "notes_on_the_results": {"notes": ["Only estimates put some other structures of this formula higher, so one may still be lower. They rest partly on a stored DFT result in VASP's r²SCAN, shifted by a fit to the scale of our DFT code's r²SCAN, and partly on a structure that a learned potential relaxed, and DFT didn't. The nearest are in space groups Fm-3m and P-6m2, and are estimated to lie about 15 and 260 meV per atom higher.", "The relaxed crystal is itself among the listed phases, one from the Materials Project, and the Materials Project or the COD lists a sample in its space group.", "No lower state came from starting with parallel or opposed spins."]}, "run_times": {"relaxation_and_ground_state": ["Our DFT code, r²SCAN single point, 10 runs (8 atoms): from 7 s (252 k-points, light settings) to 23 s (175 k-points, spin-polarised, light settings) on 4 vCPUs (AMD EPYC), summing to 2.1 min.", "Our DFT code, r²SCAN single point, 3 runs (16 atoms, spin-polarised, light settings): from 10 s (100 k-points) to 21 s (144 k-points) on 16 vCPUs (AMD EPYC), summing to 43 s.", "Our DFT code, r²SCAN relaxation (8 atoms, 288 k-points, 5 steps): 26 s on 4 vCPUs (AMD EPYC).", "Our DFT code, r²SCAN relaxation (8 atoms, 490 k-points, 4 steps): 11 s on 16 vCPUs (AMD EPYC).", "Our DFT code, r²SCAN single point with band energies (8 atoms, 288 k-points, bands at 116 k-points): 8 s on 16 vCPUs (AMD EPYC).", "Our DFT code, r²SCAN single point with density of states (8 atoms, 150 k-points, 1,200-point k-mesh for the density of states): 22 s on 4 vCPUs (AMD EPYC).", "Our DFT code, r²SCAN+SOC single point with density of states (8 atoms, 150 k-points, 1,200-point k-mesh for the density of states): 18 s on 16 vCPUs (AMD EPYC).", "Together these used 33 vCPU-minutes."]}}